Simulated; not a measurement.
{"formula": "ZnIn4P4S", "space_group": "R3m", "property": "Seebeck coefficient against doping and temperature", "of": {"carriers": "holes"}, "method": {"name": "Boltzmann equation at a constant relaxation time, on HSE06's bands with spin–orbit coupling, as our own script fitted them to its levels and r²SCAN's", "program": "The DFT code and BoltzTraP2 26.3.1", "known_error": "In our tests on 16 doped crystals with gaps under 1 eV in r²SCAN, it missed 66 measured coefficients by 20 μV/K in the median, and nine in ten by under 70. Our checks add no k-points between the lines that a note describes, so a value can occasionally be off by several times what they show, above all where many bands cross near an edge, as in a supercell."}, "notes": ["Each mass is that of one parabolic band with as many holes and the same conductivity or Seebeck coefficient.", "While one sign of carrier conducts, the coefficient depends on how the relaxation time changes with energy, and not on its length. The second set of values has scattering in proportion to the density of states, which in doped crystals missed measurements by more, nearly always falling short, and sometimes had the wrong sign.", "Doping only moves the Fermi level in the static crystal's bands, which is crude at 10²¹ per cm³. Phonon drag and polarons are left out, and whether the crystal can be so doped or so heated isn't calculated."], "caution": "Some of these results are doubtful; see the notes after them.", "structure": {"cell": {"a": 4.113, "c": 50.026}, "sites": [["Zn", "3a", 0, 0, 0], ["In", "3a", 0, 0, 0.2001], ["In", "3a", 0, 0, 0.3966], ["In", "3a", 0, 0, 0.6015], ["In", "3a", 0, 0, 0.7983], ["P", "3a", 0, 0, 0.0461], ["P", "3a", 0, 0, 0.2513], ["P", "3a", 0, 0, 0.4478], ["P", "3a", 0, 0, 0.8495], ["S", "3a", 0, 0, 0.6516]], "relaxed_in": "r²SCAN+rVV10", "starting_structure": "a calculated one, made by putting other elements into a structure from the Materials Project or the Crystallography Open Database and relaxing it with the learned potential PET-OMat"}, "values": {"net_doping_per_cm3": [1e+18, 1e+19, 1e+20, 1e+21], "seebeck_coefficient_microvolt_per_K": {"300 K": [450, 259, 121, 25], "600 K": [564, 367, 185, 55], "900 K": [618, 420, 228, 86]}, "seebeck_coefficient_with_scattering_by_density_of_states_microvolt_per_K": {"300 K": [385, 197, 83, -17], "600 K": [506, 312, 148, -3], "900 K": [564, 370, 185, 17]}, "seebeck_coefficient_by_axis_microvolt_per_K": {"a": {"300 K": [450, 260, 121, 20], "600 K": [563, 367, 185, 47], "900 K": [615, 418, 225, 76]}, "c": {"300 K": [null, null, null, 117], "600 K": [null, null, null, 176], "900 K": [812, 621, 438, 201]}}, "conductivity_over_relaxation_time_1e18_per_ohm_m_s": {"300 K": [0.043, 0.4, 3.3, 28], "600 K": [0.036, 0.36, 3.4, 28], "900 K": [0.034, 0.34, 3.3, 28]}, "conductivity_over_relaxation_time_by_axis_1e18_per_ohm_m_s": {"a": {"300 K": [0.063, 0.6, 4.9, 40], "600 K": [0.053, 0.53, 5.1, 40], "900 K": [0.051, 0.5, 4.9, 39]}, "c": {"300 K": [null, null, null, 4.5], "600 K": [null, null, null, 5.5], "900 K": [0.0013, 0.013, 0.15, 6.5]}}, "undoped_seebeck_coefficient_microvolt_per_K": {"900 K": -546}, "undoped_seebeck_coefficient_with_scattering_by_density_of_states_microvolt_per_K": {"900 K": -761}, "undoped_seebeck_coefficient_by_axis_microvolt_per_K": {"a": {"900 K": -428}, "c": {"900 K": -830}}, "undoped_conductivity_over_relaxation_time_1e18_per_ohm_m_s": {"900 K": 0.00089}, "undoped_conductivity_over_relaxation_time_by_axis_1e18_per_ohm_m_s": {"a": {"900 K": 0.00094}, "c": {"900 K": 0.00078}}, "undoped_carriers_of_each_sign_per_cm3": {"900 K": 4000000000000000.0}, "fermi_level_below_the_valence_band_top_eV": {"300 K": [-0.07, -0.01, 0.08, 0.4], "600 K": [-0.21, -0.09, 0.06, 0.39], "900 K": [-0.36, -0.18, 0.02, 0.37]}, "conductivity_mass_in_electron_masses": {"300 K": [0.66, 0.7, 0.85, 0.99], "600 K": [0.79, 0.79, 0.82, 0.99], "900 K": [0.83, 0.83, 0.84, 1.0]}, "seebeck_mass_in_electron_masses": {"300 K": [0.71, 0.73, 0.98, 0.84], "600 K": [0.86, 0.87, 0.91, 0.93], "900 K": [0.87, 0.87, 0.88, 1.0]}, "highest_power_factor_over_relaxation_time_1e10_W_per_m_K2_s": {"300 K": 5.2, "600 K": 12, "900 K": 21}, "doping_at_that_power_factor_per_cm3": {"300 K": 2e+20, "600 K": 2e+20, "900 K": 1e+21}, "seebeck_coefficient_at_that_power_factor_microvolt_per_K": {"300 K": 99, "600 K": 148, "900 K": 86}, "with_a_coefficient_of_at_least_100_microvolt_per_K": {"highest_power_factor_over_relaxation_time_1e10_W_per_m_K2_s": {"300 K": 5.2, "900 K": 20}, "doping_at_that_power_factor_per_cm3": {"300 K": 2e+20, "900 K": 3e+20}, "seebeck_coefficient_at_that_power_factor_microvolt_per_K": {"300 K": 102, "900 K": 154}}, "gap_of_these_bands_eV": 1.36}, "ground_state": {"method": "r²SCAN+rVV10", "program": "dft", "energy_above_hull_meV_per_atom": 38, "magnetic_order": "none"}, "notes_on_the_results": {"notes": ["The bands are r²SCAN's, corrected by a fit to HSE06's own levels at 47 k-points. Near the edges the fit misses a point that is left out of it by about 1 meV, on average.", "The bands have a gap of 1.36 eV, against a gap of 0.98 eV in r²SCAN with spin–orbit coupling.", "The sums count the calculated bands' states within 1.2 eV of the band edges, with BoltzTraP2's limit on the Fermi function's argument (fd._FD_XMAX) set to 60. For the second set, our script finds the mean squared velocity at each energy in bins of 0.005 meV, on up to eight randomly shifted k-meshes.", "BoltzTraP2 interpolated the bands from 543 k-points that symmetry leaves distinct, and misses further points near the edges by about 1 meV. The crystal's lattice planes lie up to 16.7 Å apart, so each k-point near a band edge was put on a line of 16 across the zone, at right angles to those planes. As a check, the sums were repeated with lines of half as many, and with a Fourier series that is smoother from one line to the next, each time with other random shifts. That changes the given tables of Seebeck coefficients and conductivities by 4% or less, with a coefficient's size taken as at least 86 μV/K and at most 500. The values along an axis are null wherever it conducts under 2% as well as the best, since the fit's errors of a few meV can exceed the bands' own dispersion along it.", "The undoped values hang on the gap, and the coefficient above all on the assumption that electrons and holes have the same relaxation time. At 900 K they hold only for a perfect crystal, since a real one's defects can outnumber so few carriers. At 300 and 600 K so few carriers cross the gap that they aren't given.", "The values without an axis are for grains of all orientations side by side. It can conduct under 5% as well along c as it does at best, so the coefficient there is of little use, and a few carriers of the other sign can set it.", "The highest power factor is sought among the dopings of 10¹⁷ to 10²¹ per cm³ that give the coefficient the carriers' own sign, and leave the Fermi level within 0.5 eV of the gap. At 900 K it is still rising at one of those limits. At 300 and 900 K its coefficient is under 100 μV/K in size, so the carriers' own conduction of heat would leave a poor thermoelectric.", "The remaining notes are on the crystal's structure and ground state.", "At its size, the gap in r²SCAN+rVV10 is typically 20 to 40% too narrow, by our tests, and can be under half the real one."]}, "run_times": {"this_property": ["r²SCAN single point, 2 runs (10 atoms): 6 s (49 k-points) and 13 s (196 k-points) on 4 vCPUs (AMD EPYC).", "r²SCAN single point with band energies, 2 runs (10 atoms, 49 k-points): 6 s (bands at 3 k-points) and 11 s (bands at 28 k-points) on 4 vCPUs (AMD EPYC).", "r²SCAN+SOC single point with band energies, 4 runs (10 atoms, 49 k-points): from 8 s (bands at 12 k-points) to 21 s (bands at 47 k-points) on 16 vCPUs (AMD EPYC), summing to 62 s.", "r²SCAN+SOC single point with band energies (10 atoms, 49 k-points, bands at 4 k-points): 16 s on 4 vCPUs (AMD EPYC).", "Gaussian-process model of a hybrid's correction to the bands, 3 runs: 1 to 2 s each on 4 vCPUs (AMD EPYC), summing to 5 s.", "HSE06+SOC single point with band energies, 2 runs (10 atoms, 16 k-points, light settings): 3.8 min (bands at 19 k-points) and 6.1 min (bands at 24 k-points) on 16 vCPUs (AMD EPYC).", "r²SCAN+SOC single point with band energies, 3 runs (10 atoms, 49 k-points): from 1.8 min (bands at 153 k-points) to 5.7 min (bands at 152 k-points) on 16 vCPUs (Intel Xeon), summing to 12 min.", "BoltzTraP2, band interpolation and Boltzmann transport, 3 runs (10 atoms, 26 bands): from 43 s to 61 s (both of those: 543 irreducible k-points) on 4 vCPUs (AMD EPYC), summing to 2.5 min.", "Together these used 6.3 vCPU-hours."]}}